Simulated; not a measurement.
{"formula": "Th3Pt4", "space_group": "R-3", "property": "electric field gradients and quadrupole couplings", "method": {"name": "r²SCAN", "program": "dft", "known_error": "These runs use's own PAW data, which differ from the ground state's."}, "notes": ["The gradients are for atoms at rest. Vzz is the tensor's principal value of largest size. A coupling is the size of eQVzz/h, for the isotope's tabulated quadrupole moment Q (Stone, IAEA, INDC(NDS)-0833, 2021). A site's number counts its element's sites in the structure's order.", "Spin–orbit coupling is left out, which can move the gradients at and beside Th and Pt. In our tests it moved some heavy elements' by next to nothing, and Bi's in Bi₂Se₃ by over half."], "caution": "Some of these results are doubtful; see the notes after them.", "values": {"sites": {"Th": {"Vzz_1e21_V_per_m2": 12.5, "asymmetry": 0.75, "isotope": "229Th", "quadrupole_coupling_size_MHz": 940, "highest_NQR_line_MHz": 259}, "Pt1": {"Vzz_1e21_V_per_m2": -31.4, "asymmetry": 0.0, "Vzz_axis": "along c (towards a neighbouring Pt)"}, "Pt2": {"Vzz_1e21_V_per_m2": -34.6, "asymmetry": 0.0, "Vzz_axis": "along c (towards a neighbouring Pt)"}, "Pt3": {"Vzz_1e21_V_per_m2": 29.6, "asymmetry": 0.57, "Vzz_axis": "at 35° to its shortest bond (to Th)"}}}, "structure": {"cell": {"a": 13.801, "c": 5.787}, "sites": [["Th", "18f", 0.0399, 0.2094, 0.2387], ["Pt", "3a", 0, 0, 0], ["Pt", "3b", 0, 0, 0.5], ["Pt", "18f", 0.0565, 0.2769, 0.7179]], "relaxed_in": "r²SCAN", "starting_structure": "a calculated one from the Open Quantum Materials Database"}, "ground_state": {"method": "r²SCAN", "program": "dft", "energy_above_hull_meV_per_atom": 9, "magnetic_order": "none"}, "notes_on_the_results": {"notes": ["By Löwdin's projections in the DFT code, Pt1's d orbitals hold 8.91 electrons, and dxy + dx²−y² − (dxz + dyz)/2 − dz² is +0.05, with z along the axis of Vzz; Pt2's d orbitals hold 8.95 electrons, and dxy + dx²−y² − (dxz + dyz)/2 − dz² is +0.06, with z along the axis of Vzz; Pt3's d orbitals hold 8.90 electrons, and dxy + dx²−y² − (dxz + dyz)/2 − dz² is +0.04, with z along the axis of Vzz. These counts move charge from anions to cations, so they compare only between sites with like neighbours, and to about 0.03 electron. A positive imbalance makes Vzz more positive, but uneven p orbitals, which aren't counted, often outweigh it.", "The gradient at Pt1, Pt2 and Pt3 is what is left of large parts that cancel.", "At Th, a coarser mesh of k-points may change the gradient by up to a quarter, or by 0.04 × 10²¹ V/m² where it is small.", "We haven't compared a gradient at Th, Pt1, Pt2 and Pt3 with measurement, so the known error doesn't cover it."]}, "run_times": {"this_property": ["r²SCAN single point with electric field gradients (14 atoms, 625 k-points): 3.2 min on 4 vCPUs (Intel Xeon).", "r²SCAN single point with electric field gradients on a coarser k-mesh as a check (14 atoms, 320 k-points): 1.8 min on 4 vCPUs (Intel Xeon).", "r²SCAN single point (14 atoms, 320 k-points): 21 s on 16 vCPUs (AMD EPYC).", "Together these used 25 vCPU-minutes."]}}